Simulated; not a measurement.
{"formula": "LiWSb2O8", "space_group": "Cmmm", "property": "refractive index and optical absorption", "method": {"name": "r²SCAN+U by independent particles, moved to HSE06's gap, without excitons, local fields, phonons or spin–orbit coupling", "program": "dft", "known_error": "We have no test on magnets, and in our tests on 54 other crystals with direct gaps over 1.2 eV, it missed the refractive index measured below the gap by 3% on average."}, "notes": ["In a magnet one shift for all transitions is crude, and those within an ion's own shell, which colour many such crystals, are missing. If p, d or f levels of W and Sb form a band edge, spin–orbit coupling mixes them, which can brighten a weak or forbidden transition, though not one that parity forbids, and can shrink the spread between polarisations.", "Spin–orbit coupling, which is left out, may change the gap and this spectrum.", "The onsets share the error of HSE06's gap. In our one test on a magnet of a 4d or 5d metal HSE06's gap was about 2 eV wider than the measured one, and in 44 magnetic insulators of 3d metals it missed by 0.7 eV on average.", "The remaining notes are on the crystal's structure and ground state.", "The gap in r²SCAN+U may be too narrow, but a U on Mo or W can also open a gap in a crystal that is really a metal.", "The magnetic orders were compared without spin–orbit coupling, which is strong on W, and can change which is lowest.", "r²SCAN+U can choose the wrong magnetic order, or give one to a crystal that really has none.", "A U can give moments to a compound with one d electron that really has none, as it does the metal SrVO₃, and VO₂, whose ions really pair."], "caution": "Some of these results are doubtful; see the notes after them.", "values": {"refractive_index_at_long_wavelengths": 2.17, "electronic_permittivity": 4.69, "refractive_index_at_589_nm": 2.27, "refractive_index_at_589_nm_by_polarisation": {"along a": 2.33, "along b": 2.21, "along c": 2.27}, "birefringence_at_long_wavelengths": 0.125, "birefringence_at_589_nm": 0.123, "abbe_number": null, "onset_of_direct_absorption_at_1_per_μm_eV": 2.4, "onset_above_band_gap_eV": 2.1, "onset_of_direct_absorption_at_10_per_μm_eV": 3.89, "direct_absorption_at_589_nm_per_μm": 0.13, "efficiency_of_an_ideal_solar_cell_0.5_μm_thick_by_direct_absorption_percent": 0.9}, "structure": {"cell": {"a": 6.594, "b": 6.697, "c": 6.141}, "sites": [["Li", "2a", 0, 0, 0], ["W", "2d", 0, 0, 0.5], ["Sb", "4l", 0, 0.5, 0.2427], ["O", "4i", 0, 0.3074, 0], ["O", "4j", 0, 0.3045, 0.5], ["O", "8o", 0.2044, 0, 0.2738]], "relaxed_in": "r²SCAN+U (U = 3 eV on W)", "starting_structure": "a calculated one from the Alexandria database"}, "ground_state": {"method": "r²SCAN+U", "program": "dft", "energy_above_hull_meV_per_atom": 91, "magnetic_order": "antiferromagnetic"}, "notes_on_the_results": {"notes": ["Those differ slightly, which adds to the error of any difference between the runs, and can by itself fail a check.", "Every transition is moved down by 0.09 eV, which makes the least direct gap 0.55 eV, as in HSE06. The band gap in HSE06 is 0.30 eV, and without phonons nothing is absorbed between the two.", "The transition across r²SCAN+U's least direct gap is forbidden or nearly so: its Kane energy 2|p|²/m is under 0.01 eV. The first transition at that point whose mean Kane energy is 1 eV or more lies 2.53 eV higher.", "Direct absorption that is under 1 per μm, but can still matter in a thick piece, begins at the least direct gap of 0.55 eV.", "Some polarisation reaches 1 per μm at 2.27 eV, and at 2.49 eV all of them do, a spread of 0.22 eV. By axis, it is first reached at 2.49 eV along a, 2.37 eV along b and 2.27 eV along c. In between, the strongest absorption falls back to 0.63 per μm, at 2.35 eV.", "Up to 8 eV, the mean ε₂, smoothed by 0.1 eV, has peaks of 0.52 at 2.6 eV and 4.6 at 5.6 eV.", "Light of 589 nm lies above the direct gap, so the index there is the real part of a complex one, which we haven't tested and which can change fast with the wavelength. The mean index rises by 0.0635 from 656 to 486 nm, for an Abbe number of 20.0, which doesn't count, since the crystal absorbs at or near those wavelengths.", "Sunlight (AM1.5G) offers 68.9 mA/cm² above the band gap of 0.30 eV, of which a film 500 nm thick on a mirror, with no reflection at its front, absorbs 17.6 by direct transitions. With only the radiative loss of a perfect absorber with that gap, a film's efficiency would be 0.9%.", "Where absorption is strong near so narrow a direct gap, a small error in that gap changes the index greatly, even at long wavelengths. So the index, the permittivity and any birefringence may be far off.", "HSE06 can hold up moments and open a false gap in a compound of a 4d or 5d metal that is really a metal, as many ruthenates and molybdates are."]}, "run_times": {"this_property": ["HSE06 single point with band energies, 2 runs (24 atoms, 32 k-points, bands at 4 k-points, spin-polarised): 69 to 91 s each on 16 vCPUs (Intel Xeon).", "PBEsol+U single point (24 atoms, 16 k-points, spin-polarised): 21 s on 4 vCPUs (Intel Xeon).", "PBEsol+U search for the lowest filling of the orbitals (24 atoms, 16 k-points, spin-polarised, light settings): 6.1 min on 4 vCPUs (Intel Xeon).", "PBEsol+U single point (24 atoms, 16 k-points, spin-polarised): 11 s on 4 vCPUs (Intel Xeon).", "r²SCAN+U single point with independent-particle optics (24 atoms, 128 k-points, 168 bands, k·p interpolation between the k-points, spin-polarised): 1.9 min on 16 vCPUs (Intel Xeon).", "r²SCAN+U single point with independent-particle optics (24 atoms, 128 k-points, 1 k-point for the optics, 40 empty bands, spin-polarised): 19 s on 16 vCPUs (Intel Xeon).", "Together these used 1.7 vCPU-hours."]}}